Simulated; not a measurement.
{"formula": "ZnS", "space_group": "P3m1", "property": "spin–orbit splittings at the band edges", "method": {"name": "r²SCAN with spin–orbit coupling", "program": "dft", "known_error": "In our tests on 11 semiconductors with no atom heavier than tellurium, r²SCAN's split-off energies were typically 5% under the measured ones (in Carrier and Wei, arXiv:cond-mat/0403409), while its gaps are usually too narrow, and its spin splittings have had only one test against measurement (Sakano et al., arXiv:1205.3005)."}, "notes": ["The bands, and so the gap, were made self-consistent with spin–orbit coupling, with no atom moved.", "The remaining notes are on the crystal's structure and ground state.", "The gap in r²SCAN is typically 20 to 30% too narrow, by our tests."], "caution": "Some of these results are doubtful; see the notes after them.", "structure": {"cell": {"a": 3.81, "c": 31.133}, "sites": [["Zn", "1a", 0, 0, 0], ["Zn", "1a", 0, 0, 0.2002], ["Zn", "1a", 0, 0, 0.4004], ["Zn", "1a", 0, 0, 0.7002], ["Zn", "1b", "1/3", "2/3", 0.1001], ["Zn", "1b", "1/3", "2/3", 0.5003], ["Zn", "1b", "1/3", "2/3", 0.8001], ["Zn", "1c", "2/3", "1/3", 0.3003], ["Zn", "1c", "2/3", "1/3", 0.6002], ["Zn", "1c", "2/3", "1/3", 0.9001], ["S", "1a", 0, 0, 0.0749], ["S", "1a", 0, 0, 0.2751], ["S", "1a", 0, 0, 0.4753], ["S", "1a", 0, 0, 0.7751], ["S", "1b", "1/3", "2/3", 0.1752], ["S", "1b", "1/3", "2/3", 0.5752], ["S", "1b", "1/3", "2/3", 0.8751], ["S", "1c", "2/3", "1/3", 0.3753], ["S", "1c", "2/3", "1/3", 0.6752], ["S", "1c", "2/3", "1/3", 0.975]], "relaxed_in": "r²SCAN", "starting_structure": "a calculated one from the Materials Project"}, "values": {"r²SCAN_gap_without_the_coupling_eV": 2.72, "r²SCAN_gap_with_the_coupling_eV": 2.7, "valence_top_at": "Γ", "conduction_bottom_at": "Γ", "valence_spin_splitting_meV": 0, "valence_spin_splitting_coefficient_α_eV_Å": "under 0.05", "conduction_spin_splitting_meV": 0, "conduction_spin_splitting_coefficient_α_eV_Å": "under 0.05"}, "measured": ["Measured on ZnS (phase not stated): band gap 3.8 eV (direct).", "Measured on ZnS (phase not stated): band gap 3.54 eV (300 K, direct).", "Measured on ZnS (sphalerite, F-43m): band gap 3.7 eV (0 K)."], "ground_state": {"method": "r²SCAN", "program": "dft", "energy_above_hull_meV_per_atom": 0, "magnetic_order": "none"}, "notes_on_the_results": {"notes": ["Without the coupling, the valence edge at Γ has three levels within 17 meV. With it, the second pair of levels there lies 9.7 meV lower than the first, and the third 61 meV lower. The closest fit to one threefold level has a split-off energy of 54 meV. That doesn't count as a value, since without the coupling another level lies only 82 meV beyond them, and may be among those pairs.", "Without the coupling, the conduction edge isn't a threefold level that lies clear of the other bands, so it gets no split-off energy.", "Spins at the valence edge: the band's two branches lie within 1 meV of each other. Near Γ they have no splitting that is linear in k, or one with a coefficient under 0.05 eV Å.", "Spins at the conduction edge: the band's two branches lie within 1 meV of each other. Near Γ they have no splitting that is linear in k, or one with a coefficient under 0.05 eV Å."]}, "run_times": {"this_property": ["r²SCAN+SOC single point with band energies (20 atoms, 36 k-points, with a search for the band edges over many further k-points): 54 s on 16 vCPUs (AMD EPYC)."]}}